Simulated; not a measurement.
{"formula": "Ba2GaBiP", "space_group": "P2_1/m", "property": "surface energy and work function", "of": {"face": "(1 0 0)", "termination": "P, with Ba at 0.31 Å beneath it as cut"}, "method": {"name": "r²SCAN+rVV10 on a slab", "program": "dft", "known_error": "In our r²SCAN tests, work functions were 0.2 eV too low on average and up to 0.7 (37 faces of 16 crystals), and five elements' mean surface energies within 21% of measurement; compounds' are untested."}, "notes": ["The surface stress is rough: in our test on one face of a metal, it went from 0.8 to 1.9 N/m with the mesh and the thickness.", "The cut breaks 4.2 Ba–Bi (3.84 Å) and 4.2 Ba–P (3.06 Å) bonds per nm², for the two new faces together.", "The slab is bare and stoichiometric. A learned potential (PET-OMat) chose its cut and starting positions, from which r²SCAN+rVV10 relaxed it. A reconstruction may have been missed, and no other thickness was tried.", "The values leave out spin–orbit coupling."], "values": {"surface_energy_J_per_m2": 0.4, "work_function_eV": 2.74, "tensile_surface_stress_averaged_over_directions_N_per_m": 0.4, "outer_atoms_move_out_from_slab_middle_A": {"P": 0.12}}, "structure": {"cell": {"a": 7.647, "b": 4.647, "c": 10.226, "beta": 107.79}, "sites": [["Ba", "2e", 0.2127, 0.25, 0.395], ["Ba", "2e", 0.2436, 0.25, 0.9801], ["Ga", "2e", 0.5223, 0.25, 0.7229], ["Bi", "2e", 0.6864, 0.25, 0.2963], ["P", "2e", 0.83, 0.25, 0.8309]], "relaxed_in": "r²SCAN+rVV10", "starting_structure": "a calculated one from the Alexandria database", "slab": {"atoms": 20, "thickness_A": 14.6, "surface_cell": {"a": 4.65, "b": 10.23, "gamma": 90.0}}}, "ground_state": {"method": "r²SCAN+rVV10", "program": "dft", "energy_above_hull_meV_per_atom": 49, "magnetic_order": "none"}, "run_times": {"this_property": ["The learned potential PET-OMat, first guess at the structure, which DFT may not use (10 atoms): 7 s on 4 vCPUs (Intel Xeon).", "The learned potential PET-OMat, screening and relaxations of candidate slabs, 3 runs (at most 112 atoms): from 34 s (1 face) to 3.3 min (14 faces) on 16 vCPUs (AMD EPYC), summing to 4.7 min.", "r²SCAN+rVV10 relaxation in a fixed cell, 3 runs (20 atoms, cell with vacuum): from 41 s (40 k-points, 7 steps) to 43 s (32 k-points, 7 steps) on 16 vCPUs (AMD EPYC), summing to 2.1 min.", "r²SCAN+rVV10 single point, 6 runs: from 21 s (10 atoms, 648 k-points) to 57 s (20 atoms, 96 k-points, cell with vacuum) on 16 vCPUs, summing to 3.2 min.", "Together these used 2.7 vCPU-hours.", "These runs were for 3 cuts of its faces together."]}}